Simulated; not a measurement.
{"formula": "SrMg2As2", "space_group": "P-3m1", "property": "point defect", "of": {"defect": "interstitial Mg"}, "method": {"name": "r²SCAN+rVV10 supercell at one k-point, searched from several starting structures in PBEsol, corrected for its size, and set against HSE06's band edges", "program": "VASP 6.6.1, with our DFT code for the band edges and the permittivity, and pydefect 0.10.1 for the correction"}, "notes": ["Charges from +2 to 0 were calculated, in a supercell of 50 atoms whose images lie 10.6 Å apart. There, at one mean-value k-point, away from Γ, VASP relaxed six defect structures with PBEsol, and then, with r²SCAN+rVV10, the best at each charge that the defect held. A relaxation stops, often at its first step in the second functional, once it is predicted to gain under 4 meV more in the first or 8 meV in the second, and that gain is counted. One that runs out of steps may have up to 50 meV left. The size correction (after Kumagai and Oba) uses a static permittivity of 12.4 to 14.2 by axis.", "The remaining notes are on the crystal's structure and ground state.", "The gap in r²SCAN+rVV10 is typically 20 to 30% too narrow, by our tests."], "caution": "Some of these results are doubtful; see the notes after them.", "values": {"host_band_gap_eV": 1.95, "stable_charges": [2, 1, 0], "further_charges_may_be_stable": true, "transition_levels": [{"charges": "+2/+1", "above_valence_band_eV": 1.39, "below_conduction_band_eV": 0.56}, {"charges": "+1/0", "above_valence_band_eV": 1.67, "below_conduction_band_eV": 0.28, "kind": "probably a shallow donor"}], "formation_energy_with_fermi_level_at_valence_band_top_eV": {"+2": -1.01, "+1": 0.38, "0": 2.05}, "formation_energy_with_fermi_level_in_mid_gap_eV": 0.95, "growth_for_these_energies": {"favours_the_defect": "most", "chemical_potentials_from_elements_at_0_K_eV": {"Mg": 0.0}, "in_equilibrium_with": ["elemental Mg"]}, "opposite_growth": {"chemical_potentials_from_elements_at_0_K_eV": {"Mg": -1.49}, "in_equilibrium_with": ["solid Sr₃As₄ from the Materials Project", "solid SrAs₃ from the Materials Project"], "adds_to_formation_energy_eV": 1.49}, "unpaired_electrons": {"+2": 0, "+1": 1, "0": 0}}, "structure": {"cell": {"a": 4.401, "c": 7.385}, "sites": [["Sr", "1a", 0, 0, 0], ["Mg", "2d", "1/3", "2/3", 0.3715], ["As", "2d", "1/3", "2/3", 0.738]], "relaxed_in": "r²SCAN+rVV10", "starting_structure": "a calculated one from the Materials Project"}, "ground_state": {"method": "r²SCAN+rVV10", "program": "our DFT code", "energy_above_hull_meV_per_atom": 0, "magnetic_order": "none"}, "notes_on_the_results": {"notes": ["Aligned by the mean electrostatic potential, HSE06's valence-band top lies 0.21 eV below r²SCAN+rVV10's, and its conduction-band bottom 0.06 eV above r²SCAN+rVV10's, whose gap is 1.68 eV with the supercell's settings. Unless it is said below, a deep level stays put while those edges move, so its depth changes by that edge's shift.", "At a charge of +1 and 0 the electron has a wide orbital made of the band's own states, so that electron's energy is counted from the conduction-band bottom, and moves with it from r²SCAN to HSE06.", "At a charge of +2, it has 6 Mg at 2.91 Å, 6 As at 2.96 to 2.98 Å and 2 Sr at 3.73 Å. At a charge of +1, with one unpaired electron, it has 6 Mg at 2.90 Å, 6 As at 2.99 Å and 2 Sr at 3.72 Å. At a charge of 0, it has 6 Mg at 2.89 Å, 6 As at 3.02 Å and 2 Sr at 3.69 Å.", "The following capture's numbers are only for information, and aren't settled, since a carrier has a wide orbital, which so small a cell confines. At a charge of +1 the defect can capture a hole from the valence-band top, which frees 1.39 eV. The atoms then move, by 0.8 amu^½ Å in mass-weighted distance, and give 0.11 eV to phonons, so the emission peaks at 1.28 eV. Of that relaxation, 0.08 eV is the correction for the cell's size, mostly for the ions' polarisation beyond it. The motion and its forces are only those within the cell. They relax too little within the cell for the phonons' energy to be told from noise, but by a classical estimate the band is 0.18 eV wide at half its height at 300 K. As it came, that energy is 26 meV, for a Huang–Rhys factor of 4.4, which is only for information. The two states' parabolas cross 3.6 eV up, which is the classical barrier to capture without light. Any error in HSE06's gap passes into these energies.", "No run was made at a negative charge, since the search stops where PBEsol shows no level of the defect's own for more electrons, so such a state isn't ruled out.", "With the Fermi level less than 0.50 eV above the valence-band top its energy is below zero, so it would form until it had pushed the Fermi level back.", "The level (+1/0) is probably shallow, since nearly all of its depth is the correction for the cell's size. Only its likeliest places were calculated, so a lower one may have been missed. Only the nearest neighbours are listed, so longer bonds may be left out."], "on_the_method": {"known_error": "This sort of defect wasn't checked systematically, but donors' levels deeper than 0.1 eV were 0.4 eV from measured ones on average, and anion vacancies' 0.6 eV; formation energies were 0.5 eV off for Schottky and Frenkel pairs, nearly all in halides, and a like calculation of neutral oxygen vacancies was 0.8 eV off."}}, "run_times": {"this_property": ["Our DFT code, r²SCAN single point, 2 runs (5 atoms): 6 s (75 k-points) and 7 s (375 k-points) on 4 vCPUs (AMD EPYC).", "Our DFT code, r²SCAN single point with band energies, 2 runs (5 atoms, 75 k-points): 7 s (bands at 25 k-points) and 9 s (bands at 69 k-points) on 4 vCPUs (AMD EPYC).", "Our DFT code, HSE06 single point with band energies (5 atoms, 75 k-points, bands at 4 k-points): 20 s on 16 vCPUs (AMD EPYC).", "Our DFT code, r²SCAN single point with band energies (5 atoms, 196 k-points, bands at 4 k-points): 6 s on 4 vCPUs (AMD EPYC).", "Our DFT code, r²SCAN DFPT Γ-point phonons, permittivity and Born charges with their ground state (5 atoms, 144 k-points, 320-point k-mesh for the density and further k-points of its own for the field's response): 20 s on 16 vCPUs (AMD EPYC).", "pydefect, finite-size charge corrections, 8 runs: 2 to 4 s each on 4 vCPUs, summing to 22 s.", "Its runs, timed or not, include those on the perfect crystal, and any on an element, but not those behind its hull of competing phases."]}}